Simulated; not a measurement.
{"formula": "Rb3TlTh2S6", "space_group": "C2/m", "property": "relaxed structure and formation energy", "method": {"name": "r²SCAN+rVV10", "program": "our DFT code"}, "notes": ["A learned potential took the relaxation's first steps, and DFT finished it. No distortion of lower symmetry was looked for, except any that an order of spins or orbitals brings, so the crystal may be unstable against one.", "The values with spin–orbit coupling rest on a further run, with no atom moved. All the others leave it out. In our tests on ThN and ThTe, the coupling raised the formation energy by 0.01 eV per atom in our DFT code, but by 0.06 and 0.03 in VASP.", "The hull is built from a list of measured and predicted phases of these elements, in the same method. Most of those were relaxed by a learned potential and then loosely by DFT, which in a few left the potential's cell as it was.", "In our tests the cohesive energies of Th to Cm missed by up to 1 eV per atom.", "Without spin–orbit coupling, which lowers free atoms of Tl, Pb, Bi and Po, the cohesive energy is too high.", "A label such as Rb1 counts that element's sites, in the structure's order.", "The formation energy is relative to bcc Rb, hcp Tl, fcc Th and orthorhombic S₈.", "Our list of phases has no other structure of this formula, so none was compared.", "Thorium has no stable isotope, so this crystal is radioactive.", "The gap in r²SCAN+rVV10 is typically 20 to 30% too narrow, by our tests."], "structure": {"cell": {"a": 19.424, "b": 4.252, "c": 9.165, "beta": 104.87}, "sites": [["Rb", "2a", 0, 0, 0], ["Rb", "4i", 0.3491, 0, 0.6647], ["Tl", "2c", 0, 0, 0.5], ["Th", "4i", 0.3332, 0, 0.1702], ["S", "4i", 0.1753, 0, 0.6361], ["S", "4i", 0.1791, 0, 0.0488], ["S", "4i", 0.4728, 0, 0.2393]], "relaxed_in": "r²SCAN+rVV10", "before_relaxation": {"source": "a calculated one from the Alexandria database", "space_group": "C2/m", "cell": {"a": 19.651, "b": 4.291, "c": 9.317, "beta": 105.34}, "sites": [["Rb", "2a", 0, 0, 0], ["Rb", "4i", 0.3478, 0, 0.6624], ["Tl", "2c", 0, 0, 0.5], ["Th", "4i", 0.3332, 0, 0.1686], ["S", "4i", 0.1749, 0, 0.641], ["S", "4i", 0.1802, 0, 0.0459], ["S", "4i", 0.472, 0, 0.2378]]}}, "values": {"formation_energy_eV_per_atom": -1.783, "energy_above_hull_meV_per_atom": 31, "cohesive_energy_eV_per_atom": 4.78, "band_gap_eV": 1.83, "gap_is_direct": false, "least_direct_gap_eV": 2.09, "density_g_per_cm3": 5.07, "volume_Å3_per_atom": 30.48, "magnetic_order": "none", "formation_energy_with_spin_orbit_eV_per_atom": -1.77, "band_gap_with_spin_orbit_eV": 1.81, "least_direct_gap_with_spin_orbit_eV": 2.08, "dimensions_of_bonding": 3, "is_polar": false, "nearest_neighbours_Å": {"Th–S": 2.62, "Tl–S": 3.14, "Rb–S": 3.19}, "neighbours": {"Rb1": "6 S (4 at 3.19 and 2 at 3.39 Å) [RbS₆ octahedron, angles 75 to 105°]", "Rb2": "6 S at 3.32 to 3.53 Å [RbS₆ octahedron, angles 73 to 102°]", "Tl": "6 S (4 at 3.14 and 2 at 3.31 Å) [TlS₆ octahedron, angles 76 to 104°]", "Th": "6 S at 2.62 to 2.91 Å [ThS₆ octahedron, uneven bonds, angles 81 to 99°]", "S1": "2 Th at 2.80 Å (99° apart), 1 Tl at 3.31 Å and 3 Rb (1 at 3.32 and 2 at 3.42 Å)", "S2": "3 Th (2 at 2.89 and 1 at 2.91 Å) and 3 Rb (1 at 3.39 and 2 at 3.53 Å)", "S3": "1 Th at 2.62 Å, 2 Tl at 3.14 Å and 3 Rb (2 at 3.19 and 1 at 3.34 Å)"}, "lowest_mixture_of_other_formulas": [{"formula": "Rb2ThS3", "space_group": "C2/m", "share_of_atoms": 0.75, "formation_energy_eV_per_atom": -1.954, "structure_is_from": "Alexandria"}, {"formula": "Tl4ThS4", "space_group": "C2/m", "share_of_atoms": 0.188, "formation_energy_eV_per_atom": -1.082, "structure_is_from": "Alexandria"}, {"formula": "ThS2", "space_group": "Pnma", "share_of_atoms": 0.062, "formation_energy_eV_per_atom": -2.329, "structure_is_from": "the Materials Project"}], "energy_above_that_mixture_meV_per_atom": 31}, "notes_on_the_results": {"notes": ["Through its 6 S, Tl shares edges with 2 Tl and 4 Th. Through its 6 S, Th shares edges with 2 Tl and 4 Th. That count leaves out Rb.", "No moments survive from a start with parallel spins.", "The band gap is indirect, from the zone-boundary point k = (0, 0, 0.5) to the zone-boundary point k = (1, 0, 0). The least direct gap lies at a point near k = (0.83, 0, 0.08). Here k is in the reciprocal axes of the conventional cell."], "on_the_method": {"known_error": "On compounds with a large volume per atom in our tests, it missed measured formation enthalpies by 0.06 eV per atom and volumes by 1.7% on average. Its competing phases and elements may have used any of our builds. Put on one zero, their energies agreed within 0.13 meV per atom in nine of ten, but about one magnetic run in fifty ended in another state."}}, "run_times": {"relaxation_and_ground_state": ["The learned potential PET-MAD, first guess at the structure, which DFT may not use (12 atoms): 16 s on 4 vCPUs (Intel Xeon).", "Our DFT code, r²SCAN+rVV10 single point, 2 runs (12 atoms): 14 s (25 k-points) and 24 s (24 k-points, spin-polarised) on 4 vCPUs (Intel Xeon).", "Our DFT code, r²SCAN+rVV10 relaxation, 2 runs (12 atoms): 12 s (24 k-points, 8 steps) and 21 s (108 k-points, 2 steps) on 16 vCPUs (Intel Xeon).", "Our DFT code, r²SCAN+rVV10 single point with band energies (12 atoms, 24 k-points, bands at 66 k-points): 12 s on 16 vCPUs (Intel Xeon).", "Our DFT code, r²SCAN+rVV10 single point with band energies (12 atoms, 24 k-points, bands at 10 k-points): 6 s on 4 vCPUs (AMD EPYC).", "Our DFT code, r²SCAN+rVV10+SOC single point with band energies (12 atoms, 25 k-points, bands at 11 k-points): 16 s on 16 vCPUs (Intel Xeon).", "Together these used 20 vCPU-minutes."]}}